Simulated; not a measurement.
{"formula": "Ga2O3", "space_group": "C2/m", "property": "a dopant's or impurity's charge states, levels and formation energy", "of": {"defect": "Al on Ga's site", "site": ["Ga", "4i", 0.0905, 0, 0.2948]}, "series": ["Guests on Ga's site in Ga2O3 (C2/m)", "Al on Ga's site in different crystals"], "results": {"r²SCAN": {"method": {"name": "r²SCAN supercell at one k-point, searched from several starting structures in PBEsol, corrected for its size, and set against HSE06's band edges, with the energies of the states that are stable or nearly so from a larger supercell of 160 atoms", "program": "VASP 6.6.1 for the supercells and the alignment of the band edges, and our DFT code for the host's permittivities, gap in HSE06 and competing phases, with our own scripts for the search, the relaxations and the size correction", "known_error": "As it's run here, against 16 measured levels of s and p elements on a site (12 in Si or Ge), this method was 0.09 eV off on average, or 7% of the gap (34% at worst), where guessing mid-gap is 31% off. That passed our mark. It gave no value for 2 more. The tests of the method as it's run here weren't blind: the calculation, and our rules for which values count, were refined after results on those cases had been seen, though nothing was fitted to them. Formation energies were checked only for 8 interstitial 3d metals in Si, and were 0.43 eV (16%) from measured ones on average, and mostly too low.", "formation_energies": "They are VASP's, all raised by 0.14 eV, which is our DFT code's difference from it on single points at a charge of 0, each with its own elements. That is because VASP's PAW files here are lighter."}, "values": {"host_band_gap_in_HSE06_eV": 4.2, "stable_charges": [0], "transition_levels": [], "formation_energy_with_fermi_level_at_valence_band_top_eV": {"0": 0.15}, "formation_energy_with_fermi_level_in_mid_gap_eV": 0.15, "growth_for_these_energies": {"favours_the_defect": "most", "chemical_potentials_from_elements_at_0_K_eV": {"Al": -3.22, "Ga": -0.17}, "in_equilibrium_with": ["solid Al₂O₃ from the Materials Project"]}}, "bader_charges": {"method": "Bader's partition of r²SCAN's density in our DFT code, on VASP's structures and spins, in units of e. They are usually much smaller than formal charges.", "by_the_cell's_charge": {"0": {"guest": 2.57, "atom_that_it_replaces": 1.95, "nearest_neighbours": [{"element": "O", "count": 4, "mean_charge": -1.48, "in_the_perfect_crystal": -1.33}]}}}, "second_code": {"method": "Our DFT code repeated the stable states in r²SCAN as single points on VASP's structures and spins, with its own PAW files and its own energies of the elements. It then searched each for a lower electronic state, with the spin free and the atoms held. The structures, the band edges, any change in a larger supercell and any hydrogen-like estimate are taken from the first calculation, so those aren't checked. For a localised carrier only the closed shell at its structure was repeated, since its energy is taken from that.", "formation_energy_from_the_elements_in_mid_gap": {"VASP_eV": -3.04, "dft_eV": -2.9, "difference_as_percent": 4.4}, "search_by_charge": {"0": "It found no state more than 0.05 eV lower."}}}, "HSE06": {"method": {"name": "HSE06 supercell at one k-point, with the atoms relaxed from where r²SCAN left them after a search in PBEsol, and corrected for its size, with r²SCAN's changes of energy in a larger supercell of 160 atoms", "program": "Our DFT code, after the semilocal runs in VASP 6.6.1, with our own scripts for the search, the relaxations and the size correction", "known_error": "As it's run here, against 18 measured levels of s and p elements on a site (13 in Si or Ge), this method was 0.08 eV off on average, or 9% of the gap (36% at worst), and mostly too high, where guessing mid-gap is 32% off. That passed our mark. The tests of the method as it's run here weren't blind: the calculation, and our rules for which values count, were refined after results on those cases had been seen, though nothing was fitted to them."}, "values": {"stable_charges": null, "transition_levels": null}}, "DD-RSH-CAM": {"method": {"name": "DD-RSH-CAM supercell at one k-point, with the atoms relaxed from where r²SCAN left them after a search in PBEsol, and corrected for its size, with r²SCAN's changes of energy in a larger supercell of 160 atoms", "program": "Our DFT code, after the semilocal runs in VASP 6.6.1, with our own scripts for the search, the relaxations and the size correction", "known_error": "As it's run here, against 16 measured levels of s and p elements on a site (13 in Si or Ge), this method was 0.10 eV off on average, or 10% of the gap (42% at worst), and mostly too high, where guessing mid-gap is 31% off. That passed our mark. It gave no value for 2 more. The tests of the method as it's run here weren't blind: the calculation, and our rules for which values count, were refined after results on those cases had been seen, though nothing was fitted to them."}, "values": {"host_band_gap_eV": 5.72, "stable_charges": null, "transition_levels": [{"charges": "+1/0", "above_valence_band_eV": null, "below_conduction_band_eV": null}]}}}, "agreement": "This defect has settled charges or levels only in r²SCAN, so no other functional confirms them.", "formation_energy_from_the_elements_in_mid_gap": {"about": "The guest comes from its element at 0 K, and any atom that it replaces returns to its own, so no compound limits their chemical potentials. The Fermi level is in the middle of HSE06's gap, and each method has its own lowest charge there. The elements have r²SCAN's structures and magnetic orders in each method, but for weak moments and moves worth under 0.05 eV, and any change that r²SCAN found in a larger supercell is added in each. Unless it's noted otherwise, the r²SCAN and rev-vdW-DF2 values are VASP's, shifted by our DFT code's difference from it on single points in r²SCAN. The HSE06 value comes from the same code and supercells as its levels, with no dispersion forces. The rev-vdW-DF2 value comes from single points in VASP on r²SCAN's structures and spins, at each charge within 0.5 eV of the lowest in r²SCAN. HSE06's and rev-vdW-DF2's formation energies haven't been checked against measurements.", "r²SCAN": {"program": "VASP, shifted towards our DFT code", "charge": 0, "energy_eV": -2.9}, "HSE06": {"no_value": "It isn't settled in this method."}, "rev-vdW-DF2": {"program": "VASP, shifted towards our DFT code", "charge": 0, "energy_eV": -2.88}, "agreement": {"on_the_sign": "they agree", "spread_eV": 0.02, "spread_as_percent_of_the_mean_size": 1}}, "explaining_quantities": {"about": "These are for the first supercell, and the charges that came out stable, except those whose energy is only an estimate. Each functional relaxes from the last one's structure, and stops once it's predicted to gain under 8 meV more (16 in r²SCAN, after its first step), so distances may be a few hundredths of an Å off its own minimum, or still the last one's. One k-point can split bonds that should be equal, by as much as 6% for a soft centre in a narrow gap, and so a splitting of that size doesn't show a real distortion. A guest's move off its site may be false too. Orbitals are Kohn–Sham ones at the supercell's one k-point, which misses the band edges, and count from that functional's own valence-band top with no correction for the cell's charge, so they aren't transition levels. The nearest atoms needn't all be bonded.", "host_band_edges_on_r²SCAN's_structure_with_the_mean_potentials_aligned": {"r²SCAN": {"valence_band_top_eV": 0.0, "conduction_band_bottom_eV": 3.0}, "HSE06": {"valence_band_top_eV": -0.86, "conduction_band_bottom_eV": 3.34}}, "host_static_permittivity_in_r²SCAN_principal_values": [10.1, 10.5, 12.4], "r²SCAN": {"moments_and_shares": "within VASP's atomic spheres", "nearest_atoms_of_the_replaced_atom_Å": {"O": [1.84, 1.84, 1.84, 1.87]}, "by_charge": {"+1": {"is_settled": false, "nearest_atoms_Å": {"O": [1.74, 1.74, 1.76, 1.85]}, "guest_off_its_site_Å": 0.16, "largest_move_of_a_host_atom_Å": 0.16, "percent_of_the_trapped_carrier_on_the_guest": 0}, "0": {"nearest_atoms_Å": {"O": [1.77, 1.77, 1.77, 1.8]}, "guest_off_its_site_Å": 0.01, "largest_move_of_a_host_atom_Å": 0.08, "the_cell's_moment_μB": 0, "highest_filled_orbital": {"eV": -0.02, "percent_on_the_guest": 0}, "lowest_empty_orbital": {"eV": 3.88, "percent_on_the_guest": 0}}}}, "HSE06": {"moments_and_shares": "Hirshfeld's and Voronoi's, in our DFT code", "nearest_atoms_of_the_replaced_atom_Å": {"O": [1.83, 1.84, 1.84, 1.87]}, "by_charge": {"0": {"is_settled": false, "nearest_atoms_Å": {"O": [1.77, 1.77, 1.77, 1.8]}, "guest_off_its_site_Å": 0.01, "largest_move_of_a_host_atom_Å": 0.07, "the_cell's_moment_μB": 0, "highest_filled_orbital": {"eV": -0.03, "percent_on_the_guest": 0}, "lowest_empty_orbital": {"eV": 5.1, "percent_on_the_guest": 1}}}}, "DD-RSH-CAM": {"moments_and_shares": "Hirshfeld's and Voronoi's, in our DFT code", "nearest_atoms_of_the_replaced_atom_Å": {"O": [1.83, 1.83, 1.83, 1.87]}, "by_charge": {"+2": {"is_settled": false, "nearest_atoms_Å": {"O": [1.69, 1.69, 1.76, 1.77]}, "guest_off_its_site_Å": 0.42, "largest_move_of_a_host_atom_Å": 0.89, "the_cell's_moment_μB": 0, "highest_filled_orbital": {"eV": -0.06, "percent_on_the_guest": 0}, "lowest_empty_orbital": {"eV": 6.45, "percent_on_the_guest": 1}}, "+1": {"is_settled": false, "nearest_atoms_Å": {"O": [1.73, 1.73, 1.74, 1.89]}, "guest_off_its_site_Å": 0.23, "largest_move_of_a_host_atom_Å": 0.17, "the_cell's_moment_μB": 1, "moment_on_the_guest_μB": 0.02, "highest_filled_orbital": {"eV": -0.06, "percent_on_the_guest": 0}, "lowest_empty_orbital": {"eV": 3.98, "percent_on_the_guest": 2}}, "0": {"is_settled": false, "nearest_atoms_Å": {"O": [1.76, 1.76, 1.77, 1.8]}, "guest_off_its_site_Å": 0.01, "largest_move_of_a_host_atom_Å": 0.08, "the_cell's_moment_μB": 0, "highest_filled_orbital": {"eV": -0.03, "percent_on_the_guest": 0}, "lowest_empty_orbital": {"eV": 6.65, "percent_on_the_guest": 1}}}}}, "structure": {"host": {"relaxed_in": "r²SCAN", "relaxed_by": "our DFT code", "cell": {"a": 12.256, "b": 3.04, "c": 5.809, "beta": 103.81}, "sites": [["Ga", "4i", 0.0905, 0, 0.2948], ["Ga", "4i", 0.3413, 0, 0.1856], ["O", "4i", 0.1642, 0, 0.6091], ["O", "4i", 0.1733, 0, 0.0635], ["O", "4i", 0.4963, 0, 0.7562]], "starting_structure": "a measured one from the Crystallography Open Database"}, "defect_in_r²SCAN": {"supercell_vectors_Å": [[7.517, 1.52, -5.638], [-6.128, 7.599, -0.002], [4.74, 7.599, 5.643]], "the_16_nearest_atoms_from_the_guest_by_charge_Å": {"+1, not settled": [["O", -0.93, -1.46, -0.12], ["O", -0.93, 1.46, -0.12], ["O", 1.34, 0.0, -1.13], ["O", 0.41, 0.0, 1.81], ["Ga", 0.03, -3.03, 0.15], ["Ga", 0.02, 3.03, 0.16], ["O", -0.38, -1.52, -2.87], ["Ga", -2.86, -1.52, -0.46], ["Ga", -2.86, 1.52, -0.47], ["O", -2.69, 0.0, -1.86], ["O", -0.38, 1.51, -2.89], ["Ga", 3.26, -0.01, -0.47], ["O", 2.86, 1.49, 0.71], ["O", -3.24, 0.0, 0.69], ["O", 2.87, -1.51, 0.71], ["Ga", 1.53, 1.51, -2.56]], "0": [["O", -0.96, -1.46, -0.28], ["O", -0.96, 1.46, -0.28], ["O", 0.43, 0.0, 1.71], ["O", 1.3, 0.0, -1.25], ["Ga", -0.01, -3.02, 0.0], ["Ga", -0.01, 3.02, 0.0], ["Ga", 3.21, 0.0, -0.6], ["Ga", 0.12, -1.51, 2.91], ["Ga", 0.12, 1.51, 2.91], ["O", 2.87, 1.52, 0.55], ["O", 2.87, -1.53, 0.55], ["Ga", -2.88, -1.51, -0.62], ["O", -3.27, 0.0, 0.54], ["Ga", -2.88, 1.51, -0.62], ["O", -2.73, 0.0, -2.02], ["O", -0.4, 1.52, -3.04]]}}}, "notes": {"on all the methods": ["Charges from +2 to −2 were calculated, in a supercell of 80 atoms whose images lie 9.5 Å apart. There, at one mean-value k-point, away from Γ, VASP relaxed 63 defect structures with PBEsol, and then, with r²SCAN, the best at each charge that the defect held. A relaxation stops, often at its first step in the second functional, once it is predicted to gain under 4 meV more in the first or 8 meV in the second (16 after its first step), and that gain is counted. One that runs out of steps may have up to 50 meV left. The size correction (after Kumagai and Oba) uses a static permittivity of 10.1 to 12.5 by axis. Of the structures in PBEsol, 4 began from random distortions on the reported site, at a charge of 0. Where PBEsol left other forms near the best there, the lowest few were relaxed in r²SCAN too. That stage found no clearly lower state that is counted. Each of two sites of Ga had its own search through the charges. The numbers here are for the site Ga1, on which the defect costs least in r²SCAN, to within 0.1 eV, in mid-gap.", "An electron that might trap itself beside it wasn't sought.", "An element's sites are numbered in the order in which the structure lists them.", "Every value leaves out spin–orbit coupling, which in r²SCAN hardly changes the host's gap.", "The host was relaxed with its symmetry kept. On a coarser k-mesh that both codes took, VASP's gap with the supercell's PAW files differs from our DFT code's in HSE06 by −0.022 eV (−0.5%), and in DD-RSH-CAM by −0.020 eV (−0.4%).", "DD-RSH-CAM's share of exact exchange comes from the electronic permittivity in r²SCAN, and wasn't made self-consistent. Fitted to the screening in the random-phase approximation on r²SCAN's bands, its inverse range is 1.48 Å⁻¹.", "The search can still miss a lower structure. In 91 settled defects of a random sample, twelve further random starting structures at each charge that they held lowered the least energy at some Fermi level by over 0.1 eV in 11, in r²SCAN's first supercell. The median of those falls was 0.4 eV (17% of the gap), and the largest 1.9 eV. Counting unstable charges too, 27 of 424 states fell by over 0.1 eV. This record's values include no such further random structures.", "To scale any error here, 0.1 eV is 2.4% of this crystal's gap in HSE06. The tests and other runs of ours that the methods' notes cite mostly used earlier builds of the programs."], "on r²SCAN": ["Aligned by the mean electrostatic potential, HSE06's valence-band top lies 0.86 eV below r²SCAN's, and its conduction-band bottom 0.34 eV above r²SCAN's, whose gap is 3.00 eV with the supercell's settings. Unless it is said below, a deep level stays put while those edges move, so its depth changes by that edge's shift.", "With r²SCAN, VASP also relaxed the states that are stable or nearly so in a larger supercell, of 160 atoms whose images lie 12.2 Å apart, and corrected them likewise. That changed their energies by +0.01 eV at +1 with the hole trapped and 0.00 eV at 0. The results include those changes, while the structures and the relaxation that follows a capture are the first cell's. Any other charge takes the change of the nearest one that was repeated without a trapped carrier. Counting from the valence-band top, the first cell alone gave (+1/0) at 0.61 eV. Not all of that is settled.", "At a charge of 0, it has 4 O at 1.77 to 1.80 Å, where Ga had 4 O at 1.83 to 1.87 Å. At a charge of +1 the defect has the localised hole. 78% of its orbital is on one O. The O's bond to Al, of 1.77 Å, lengthens by 0.09 Å, and its 2 bonds to Ga, of 1.95 Å, lengthen by 0.15 Å.", "The following capture's numbers are only for information, and aren't settled, since the energy of one of its two charges isn't. At a charge of +1 the defect can capture an electron from the conduction-band bottom, which frees 3.60 eV. The atoms then move, by 2.0 amu^½ Å in mass-weighted distance, and give 1.13 eV to phonons, so the emission peaks at 2.46 eV. Of that relaxation, 0.35 eV is the correction for the cell's size, mostly for the ions' polarisation beyond it. The motion and its forces are only those within the cell. By the forces that set off that motion, the phonons' mean energy is 59 meV, and so the Huang–Rhys factor is 19. That makes the band 0.61 eV wide at half its height in the cold, and 0.67 eV at 300 K. The two states' parabolas cross 1.3 eV up, which is the classical barrier to capture without light. Any error in HSE06's gap passes into these energies.", "The levels on the other site are only for information, and are from r²SCAN's energies in the first supercell, counted from HSE06's valence-band top. On Ga2 it costs 0.07 eV less in mid-gap, and has (+1/0) at 0.65 eV.", "A hole traps itself beside it by 0.60 eV, and in the perfect crystal by 0.68 eV, so the defect hardly binds it, and the energy and levels at a charge of +1 aren't counted.", "These numbers aren't settled, and are only for information. With the Fermi level at the valence-band top, the formation energy came out at 0.65 eV at a charge of +2 and −0.45 eV at +1. A localised carrier's energy is from an orbital of the distorted cell without it, and moves with its band edge from r²SCAN to HSE06. Counted from the valence-band top, the runs put the level (+1/0) at 0.60 eV.", "O₂ is taken as no richer than at 1000 K and 1 bar, and all else is at 0 K.", "HSE06 often makes so wide a gap too narrow, by a few tenths of an eV or, in the widest, by over 2 eV, so levels may lie further from one edge or both than is given, and one just inside the true gap may be missed. The edges' error also passes into the formation energies of charged states, and of those with a shallow or localised carrier.", "The chemical potentials rest on energies at 0 K in r²SCAN, by our DFT code, of the elements, the host and any competing phases, each relaxed within its symmetry and searched for lower magnetic states in small cells. Those phases were picked from lists of known and predicted crystals by earlier calculations and learned potentials' estimates, so one may have been missed. Unmeasured cells that seem to be only the host with a little of the guest weren't counted.", "The formation energy depends only on the difference between the two chemical potentials, and other pairs may give the same.", "Only the nearest neighbours are listed, so longer bonds may be left out."], "on HSE06": ["Our DFT code then relaxed the perfect cell and three of the defect's structures in HSE06, on the same lattice. The perfect cell's atoms moved by up to 0.02 Å, which gained 0.03 eV, and the defect's structures were given the same moves beforehand. The valence-band top and the gap of 4.21 eV are HSE06's by our DFT code for the crystal's own cell, whose atoms were relaxed likewise, but on a k-mesh and with its symmetry kept. That widened the gap by 0.01 eV.", "At each structure's end our DFT code searched for a lower electronic state, with the net spin free. The atoms were held in that search, so it can miss a state that is lower only once they have moved. For the states that count it found none more than 0.03 eV lower.", "With r²SCAN, VASP also relaxed the states that are stable or nearly so in a larger supercell, of 160 atoms whose images lie 12.2 Å apart, and corrected them likewise. That changed their energies by +0.01 eV at +1 and 0.00 eV at 0. HSE06 wasn't run in that cell, and its energies at those charges are given the same changes. Any other charge takes the change of the nearest one that was repeated without a trapped carrier. Where its own hole is spread and not trapped, that state takes the change of the one without it.", "Its levels in HSE06 aren't settled, since the study in r²SCAN, with self-interaction taken out, traps a hole on it, and the hybrid binds it less than that study does, and by under 0.6 eV if at all, starting from a structure from that study.", "Counting from the valence-band top, the study from r²SCAN's energies, in HSE06's gap of 4.20 eV on r²SCAN's structure, has (+1/0) at 0.60 eV. That study's energy at a charge of +1 isn't plain r²SCAN's, whose self-interaction tends to spread a carrier. The trapped hole's energy is taken from its orbital, as calculated in the same structure without that carrier. Not all of that study's levels are settled.", "These further numbers aren't settled. By HSE06's own states, at +2, +1 and 0, (+1/0) lies 0.14 eV above the valence-band top."], "on DD-RSH-CAM": ["Our DFT code then relaxed the perfect cell and three of the defect's structures in DD-RSH-CAM, on the same lattice. The perfect cell's atoms moved by up to 0.06 Å, which gained 0.18 eV, and the defect's structures were given the same moves beforehand. The valence-band top and the gap of 5.72 eV are DD-RSH-CAM's by our DFT code for the crystal's own cell, whose atoms were relaxed likewise, but on a k-mesh and with its symmetry kept. That widened the gap by 0.04 eV. DD-RSH-CAM's share of exact exchange falls from 100% at short range to 26% at long range, which is the inverse of the crystal's electronic permittivity, and is half way between at 0.3 Å.", "The study in r²SCAN has these doubts. A hole traps itself beside it by 0.60 eV, and in the perfect crystal by 0.68 eV, so the defect hardly binds it, and the energy and levels at a charge of +1 aren't counted. The hybrid started only from its structures, so a level beside a charge of +1 isn't settled here either.", "At a charge of +2, some of the holes are in a bond between the host's own O atoms. In DD-RSH-CAM the lowest such bond that we found in the perfect crystal, calculated likewise, has its own level (+2/0) 1.40 eV above the valence-band top. The defect's state in DD-RSH-CAM lies 0.75 eV higher than it would with such holes in such bonds far away (by that bond's energy in the first supercell), so they are taken as the host's, and that method counts no charge from +2 up. Whether a charge more positive than +1 is stable isn't known.", "At each structure's end our DFT code searched for a lower electronic state, with the net spin free. The atoms were held in that search, so it can miss a state that is lower only once they have moved. For the states that count it found none more than 0.03 eV lower.", "With r²SCAN, VASP also relaxed the states that are stable or nearly so in a larger supercell, of 160 atoms whose images lie 12.2 Å apart, and corrected them likewise. That changed their energies by +0.01 eV at +1 and 0.00 eV at 0. DD-RSH-CAM wasn't run in that cell, and its energies at those charges are given the same changes. Any other charge takes the change of the nearest one that was repeated without a trapped carrier. Where its own hole is spread and not trapped, that state takes the change of the one without it.", "As the Fermi level rises through the gap, the defect's charge seems to go from +2 to +1, then 0. (+2/+1) isn't settled, and came out 0.61 eV above the valence-band top and 5.12 eV below the conduction-band bottom. (+1/0) isn't settled, and came out 1.46 eV above the valence-band top and 4.27 eV below the conduction-band bottom. No negative state was found to be stable in the gap.", "Counting from the valence-band top, the study from r²SCAN's energies, in HSE06's gap of 4.2 eV, has (+1/0) at 0.60 eV. That puts (+1/0) 3.60 eV below HSE06's conduction-band bottom. That study's energy at a charge of +1 isn't plain r²SCAN's, whose self-interaction tends to spread a carrier. The trapped hole's energy is taken from its orbital, as calculated in the same structure without that carrier. Not all of that study's levels are settled.", "At a charge of 0, it has 4 O at 1.76 to 1.80 Å, where Ga had 4 O at 1.83 to 1.87 Å. At a charge of +1, with one unpaired electron and 88% of the atoms' spin on one O, it has 4 O at 1.73 to 1.89 Å, where Ga had 4 O at 1.83 to 1.87 Å. At a charge of +2, it has 4 O at 1.69 to 1.77 Å, where Ga had 4 O at 1.83 to 1.87 Å, and lies 0.4 Å off the site, and one O atom has moved 0.9 Å off its site, and two O have formed a bond of 1.49 Å.", "The defect's own relaxation in DD-RSH-CAM gained 0.14 eV at +2, 0.09 eV at +1 and 0.01 eV at 0. With self-interaction taken out, the study in r²SCAN traps a hole 0.60 eV from the valence-band top, at a charge of +1. Methods can differ by half an eV or more on such a carrier, even on one structure.", "The following capture's numbers are only for information, and aren't settled, since its level isn't. At a charge of +1 the defect can capture an electron from the conduction-band bottom, which frees 4.27 eV. The atoms then move, by 2.7 amu^½ Å in mass-weighted distance, and give 1.64 eV to phonons, so the emission peaks at 2.62 eV. Of that relaxation, 0.37 eV is the correction for the cell's size, mostly for the ions' polarisation beyond it. The motion and its forces are only those within the cell. By the forces that set off that motion, the phonons' mean energy is 57 meV, and so the Huang–Rhys factor is 29. That makes the band 0.72 eV wide at half its height in the cold, and 0.80 eV at 300 K. The two states' parabolas cross 1.0 eV up, which is the classical barrier to capture without light. Any error in DD-RSH-CAM's gap passes into these energies.", "The levels on the other site are only for information, and are from r²SCAN's energies in the first supercell, counted from HSE06's valence-band top. On Ga2 it costs 0.07 eV less in mid-gap, and has (+1/0) at 0.65 eV.", "In our tests on oxides of Zn, Cd or main-group metals, DD-RSH-CAM's gap was usually wider than the measured one, in nine of them by 0.7 eV on average. So this gap may be too wide, and levels may lie nearer one edge or both than is given.", "The search can miss holes that are trapped on separate anions, and the hybrid was given a further start for them only where its notes say so, on one choice of atoms. So a state with several holes may lie lower than any here, by some tenths of an eV or more, which would move or add levels on the valence band's side.", "This Al has no valence electron left to give once the defect's charge is 0, so at +2 the further holes are on the host's atoms.", "Only the nearest neighbours are listed, so longer bonds may be left out."]}, "run_times": ["HSE06 single point, with a search for lower states, in our DFT code (80 atoms): 228 s on 8 vCPUs (AMD EPYC).", "HSE06 relaxation, with a search for lower states, in our DFT code (80 atoms): 163 s on 8 vCPUs (AMD EPYC).", "HSE06 band edges of the host in our DFT code (10 atoms): 18 s on 16 vCPUs (AMD EPYC).", "HSE06 relaxation of the host's own cell in our DFT code (10 atoms): 97 s on 8 vCPUs (Intel Xeon).", "HSE06 band edges of the host in our DFT code (10 atoms): 29 s on 8 vCPUs (AMD EPYC).", "HSE06 relaxation, with a search for lower states, in our DFT code, 2 runs (80 atoms): 15 to 25 s each on one H200.", "HSE06 relaxation, with a search for lower states, in our DFT code (80 atoms): 20 s on one H100.", "DD-RSH-CAM single point, with a search for lower states, in our DFT code (80 atoms): 378 s on 8 vCPUs (AMD EPYC).", "DD-RSH-CAM relaxation, with a search for lower states, in our DFT code (80 atoms): 300 s on 8 vCPUs (AMD EPYC).", "DD-RSH-CAM band edges of the host in our DFT code (10 atoms): 24 s on 16 vCPUs (AMD EPYC).", "DD-RSH-CAM relaxation of the host's own cell in our DFT code (10 atoms): 240 s on 8 vCPUs (Intel Xeon).", "DD-RSH-CAM band edges of the host in our DFT code (10 atoms): 210 s on 8 vCPUs (Intel Xeon).", "DD-RSH-CAM relaxation, with a search for lower states, in our DFT code (80 atoms): 31 s on one H200.", "DD-RSH-CAM relaxation, with a search for lower states, in our DFT code, 2 runs (80 atoms): 21 to 43 s each on one H100.", "DD-RSH-CAM single point, with a search for lower states, in our DFT code (80 atoms): 12 s on one H200.", "r²SCAN single point, with a search for lower states, in our DFT code, 3 runs (80 atoms): 39 to 56 s each on 8 vCPUs (AMD EPYC).", "r²SCAN single point of a reference in our DFT code, 2 runs (1 to 4 atoms): 3 to 4 s each on 8 vCPUs (AMD EPYC)."]}